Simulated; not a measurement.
{"material": "Pm-3m YMg(111) on P6/mmm SrPd₅(0001)", "family": "joints between two conductors", "design": {"substrate": "SrPd5", "film": "YMg", "fit": 1}, "method": "One abrupt interface between two stoichiometric slabs in vacuum, at 0 K, with the film strained to the substrate. Indices are on the axes of each space group's standard setting. Each crystal was relaxed beforehand in r²SCAN+rVV10 in VASP. The learned potential PET-MAD ranked its faces and endings, and with D3 chose the arrangement, and but for magnetic metals and some other magnets set the film's thinning and inner displacements and each slab's far face, which DFT holds as they are. r²SCAN+rVV10 in our DFT code (PAW, 480 eV, dipole correction) relaxed up to 6 Å on each side of the interface, and the same atoms of each slab alone, for up to three pairs of endings. The values are those of the pair with the highest work of separation less the cost of its two cuts, which is the potential's less what the bare slabs gain in DFT.", "check_against_measurements": {"summary": "The works were compared with published values for 30 pairs. The 6 pairs of solid elements, whose values rest on estimated surface energies, were 0.27 J/m² off (root mean square), but the 24 of a metal on a carbide, nitride or boride, mostly measured as liquid drops and then raised by 28% (the median by which the solid metals' calculated surface energies exceed their liquids' measured surface tensions), were 1.3 J/m² too high on average, and their differences hardly beat predicting none (1.15 against 1.26 J/m²). The work functions of 41 faces, nearly all of elements, were 0.31 eV off, and 0.11 eV too low on average. Works between other compounds, and the distance, are unchecked. About a fifth of the library was added after this comparison: most of its magnets, ordered alloys and semimetals, every crystal of over 24 atoms, and those with Pr, Nd or a noble gas.", "properties": {"work of separation": {"bar": "missed, with an error in a change of 1.18 J/m², against a bar of 0.45 and 1.44 for predicting no change", "least_change_taken_as_resolved": "1.45 J/m²"}, "contact potential": {"bar": "missed, with an error in a change of 0.41 eV, against a bar of 0.30 and 0.82 for predicting no change", "least_change_taken_as_resolved": "0.45 eV"}}}, "warnings": ["Nothing tests how far the two crystals would react in time, or whether this interface could be grown. Other faces, endings or oxygen contents can give very different values."], "substrate": {"formula": "SrPd5", "space_group": "P6/mmm", "lattice_lengths_A": [5.387, 5.387, 4.39], "face": "(0001)", "cells_in_the_ending": 1, "outer_planes_before_relaxing": "Pd₃, SrPd₂ at 2.2 Å", "on_the_relaxed_bare_face": "each element's outermost atom lies at a depth of 0.0 Å for Pd and 2.0 Å for Sr", "bare_work_function_eV": 5.1}, "film": {"formula": "YMg", "space_group": "Pm-3m", "lattice_lengths_A": [3.802, 3.802, 3.802], "face": "(111)", "cells_in_the_ending": 1, "outer_planes_before_relaxing": "Y, Mg at 1.1 Å, Y at 2.2 Å", "on_the_relaxed_bare_face": "each element's outermost atom lies at a depth of 0.0 Å for Y and 1.0 Å for Mg", "note": "The lattice lengths are the unstrained crystal's, and the bare levels the strained film's.", "bare_work_function_eV": 2.79}, "fit": "1 cell of YMg(111) on 1 of SrPd₅(0001), with [1-10] along [11-20], in 25.1 Å² and 30 atoms; the film is strained by +0.2% and +0.2% in the plane and +0.1% along its normal", "values": {"work_of_separation_J_per_m2": 5.22, "shortest_distance_across_A": 2.66, "contact_potential_eV": -2.3}, "standard_errors": {}, "definitions": {"work_of_separation_J_per_m2": "The energy to part the interface into two relaxed slabs, with the film still strained.", "shortest_distance_across_A": "The shortest distance between an atom of the substrate and one of the film.", "contact_potential_eV": "The film's work function less the substrate's, on the bare faces that join."}, "search": ["the learned potential PET-MAD, with D3's dispersion, relaxed 32 placings of 4 pairs of endings, and has a work of separation of 5.30 J/m² for this one", "SrPd₅ ends, before relaxing and in one cell of its face, in Pd₃, SrPd₂ at 2.2 Å", "YMg ends, before relaxing and in one cell of its face, in Y, Mg at 1.1 Å, Y at 2.2 Å"], "other_endings": ["in the same DFT with YMg ending in Mg, Y at 1.1 Å, Mg at 2.2 Å, which ranks 0.90 J/m² behind: contact potential −1.62 eV and work of separation 4.32 J/m², with a bare work function of 3.48 eV for YMg and Y–Pd nearest across (its joined cell's furthest atom, of Mg, moved 0.56 Å)"], "bonding": "shortest distance across 2.66 Å (Mg–Pd, the film's atom first); contacts within 1.17 times their covalent radii and 0.7 Å of both atoms' shortest: Mg–Pd 11.9 per nm² at 2.66 Å, Y–Pd 35.8 per nm² at 2.85–3.20 Å", "structure": {"cell_A": [[5.387, 0.0, 0.0], [-2.694, 4.666, 0.0], [0.0, 0.0, 38.4]], "symbols": "Sr Pd Pd Pd Pd Pd Sr Pd Pd Pd Pd Pd Sr Pd Pd Pd Pd Pd Mg Y Mg Y Mg Y Mg Y Mg Y Mg Y", "substrate_atoms": 18, "positions_from_the_learned_potential_A": [[-0.0, 0.0, 7.63], [0.0, 3.12, 7.33], [2.69, 1.56, 7.33], [-1.35, 2.33, 9.54], [2.69, 0.0, 9.54], [1.35, 2.33, 9.54], [5.39, 0.0, 11.78], [0.0, 3.11, 11.71], [2.69, 1.56, 11.71], [-1.34, 2.33, 13.91], [2.7, 0.0, 13.91], [1.35, 2.33, 13.92], [0.0, 0.0, 15.71], [-0.0, 3.12, 16.15], [2.7, 1.55, 16.16], [-1.33, 2.34, 18.39], [-0.0, 4.65, 18.4], [1.34, 2.34, 18.4], [-0.0, 3.11, 31.07], [2.69, 1.55, 30.03], [2.69, 4.66, 29.28], [-0.0, 3.11, 28.03], [2.69, 1.56, 26.86], [5.38, 0.0, 25.86], [-0.0, 3.11, 24.76], [2.69, 1.56, 23.68], [-0.0, 0.0, 22.56], [-0.0, 3.12, 21.23], [2.69, 1.56, 20.55], [5.38, 0.0, 19.34]], "relaxed_positions_A": [[-0.0, 0.0, 7.63], [0.0, 3.12, 7.33], [2.69, 1.56, 7.33], [-1.35, 2.33, 9.54], [2.69, 0.0, 9.54], [1.35, 2.33, 9.54], [5.39, 0.0, 11.78], [0.0, 3.11, 11.71], [2.69, 1.56, 11.71], [-1.35, 2.34, 13.9], [2.69, 0.0, 13.9], [1.35, 2.34, 13.9], [-0.0, 0.0, 15.7], [0.01, 3.11, 16.15], [2.68, 1.56, 16.17], [-1.34, 2.34, 18.42], [-0.0, 4.65, 18.42], [1.33, 2.34, 18.42], [-0.0, 3.11, 31.09], [2.69, 1.55, 30.05], [2.69, 4.66, 29.3], [-0.0, 3.11, 28.05], [2.69, 1.56, 26.87], [5.38, 0.0, 25.87], [-0.0, 3.11, 24.77], [2.7, 1.56, 23.7], [0.0, 0.0, 22.59], [-0.0, 3.11, 21.22], [2.69, 1.56, 20.57], [5.38, 0.0, 19.37]], "largest_force_eV_per_A": 0.02}, "run_times": ["structure search with the learned potential PET-MAD and D3 (30 atoms): 96 s on 16 vCPUs (AMD EPYC).", "r²SCAN+rVV10 relaxation of a slab in our DFT code, 5 runs (12 to 30 atoms): 16 to 105 s each on 16 vCPUs (AMD EPYC, Intel Xeon).", "r²SCAN+rVV10 single point of a slab in our DFT code, 5 runs (12 to 30 atoms): 10 to 91 s each on 16 vCPUs (AMD EPYC, Intel Xeon)."]}